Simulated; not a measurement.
{"formula": "Pd2PtCu4", "space_group": "Immm", "property": "orbital make-up of the electronic states", "method": {"name": "r²SCAN, with Löwdin's projections of the states", "program": "our DFT code", "known_error": "In our tests on 61 crystals, our DFT code and VASP agreed within 0.05 eV on a centre and 1 point on a share nine times in ten, but another choice of orbitals often changes a share by 10 to 60% of itself, and typically moves a centre by 0.1 eV, or by 0.3 for an early metal's d and 0.7 for a metal's p."}, "notes": ["Our DFT code projects the states on free atoms' orbitals, made orthogonal by Löwdin's method, and our own script averages over energy, so counts and shares are approximate.", "A shell's centre is the mean energy of the middle 80% of its filled states, over all its element's atoms, and its marks are the means around their 10% and 90% points. Its count includes its share of the bonds, so a formally empty shell has one too.", "Energies are from the Fermi level, and states are counted down to −12 eV. A shell may have gaps between its marks, so its centre is a mean and needn't be a level. Weight in a distant band can pull a mark far out, and the centre too.", "Densities of states are of both spins, and are converged to about 5%, except beside narrow peaks and in dips. Those at the Fermi level are averaged over about 0.1 eV, so beside a steep edge they take in its tail.", "The rest of the states lies in shells that aren't named, such as most elements' outer s, or in no orbital, as between the atoms. Most metals' empty p shells aren't projected on, so their neighbours' counts and shares take in part of that weight.", "These states are calculated without spin–orbit coupling, which would split Pt 5d."], "structure": {"cell": {"a": 2.673, "b": 4.394, "c": 16.117}, "sites": [["Pd", "4i", 0, 0, 0.2792], ["Pt", "2a", 0, 0, 0], ["Cu", "4j", 0.5, 0, 0.1357], ["Cu", "4j", 0.5, 0, 0.4188]], "relaxed_in": "r²SCAN", "starting_structure": "a calculated one from the Alexandria database"}, "values": {"filled_shells": {"Pd 4d": {"electrons_per_atom": 9.4, "centre_eV": -2.68, "lower_mark_eV": -4.8, "upper_mark_eV": -0.6}, "Pt 5d": {"electrons_per_atom": 9.2, "centre_eV": -3.1, "lower_mark_eV": -5.2, "upper_mark_eV": -0.7}, "Cu 3d": {"electrons_per_atom": 9.8, "centre_eV": -2.35, "lower_mark_eV": -4.0, "upper_mark_eV": -1.0}}, "states_at_the_fermi_level_per_eV_per_atom": 0.36, "mean_states_per_eV_per_atom_in_ranges_from_the_fermi_level": {"−1.5 to 0 eV": 1.65, "−0.3 to 0 eV": 0.57, "0 to 0.3 eV": 0.35, "0 to 1.5 eV": 0.3}, "shares_at_the_fermi_level_percent": {"Pd 4d": 32, "Cu 3d": 21, "Pt 5d": 16, "the rest": 31}, "states_at_the_fermi_level_per_eV_per_atom_of_its_element": {"Pd 4d": 0.41, "Pt 5d": 0.4, "Cu 3d": 0.13}}, "ground_state": {"method": "r²SCAN", "program": "our DFT code", "energy_above_hull_meV_per_atom": 106, "magnetic_order": "none"}, "notes_on_the_results": {"notes": ["Within 1.5 eV of the Fermi level the density of states, per eV and atom and averaged over about 0.1 eV, is highest (2.26) at −1.45 eV. Within 1.5 eV of the Fermi level it is lowest (0.25) at the upper end of that range."]}, "run_times": {"this_property": ["Our DFT code, r²SCAN single point with density of states (7 atoms, 13×13×13 k-mesh, 25×25×25 k-mesh for the density of states): 93 s on 16 vCPUs (Intel Xeon)."]}}